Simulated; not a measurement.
{"formula": "Ta6CrAl", "space_group": "Pm-3", "property": "relaxed structure and formation energy", "method": {"name": "r²SCAN", "program": "dft", "known_error": "On magnetic metals in our tests, it missed measured formation enthalpies by 0.08 eV per atom and volumes by 2% on average. Its competing phases and elements may have used any of our builds. Put on one zero, their energies agreed within 0.13 meV per atom in nine of ten, but about one magnetic run in fifty ended in another state."}, "notes": ["A learned potential took the relaxation's first steps, and DFT finished it. No distortion of lower symmetry was looked for, except any that an order of spins or orbitals brings, so the crystal may be unstable against one.", "The values with spin–orbit coupling rest on a further run, with no atom moved and the spins started along c. All the others leave it out.", "The hull is built from a list of measured and predicted phases of these elements, in the same method. Most of those were relaxed by a learned potential and then loosely by DFT, which in a few left the potential's cell as it was.", "In our tests the cohesive energies of 22 transition metals missed by 0.4 eV per atom on average, and a compound carries its elements' errors in proportion.", "The states at the Fermi level are averaged over about 0.1 eV.", "The formation energy is relative to bcc Ta, antiferromagnetic bcc Cr and fcc Al.", "Our list of phases has no other structure of this formula, so none was compared.", "r²SCAN puts the magnetic metals Cr, Fe and Co too low in energy beside many of their compounds, so one that has been made can seem unstable, most of all where that element is among its competing phases. In our tests, the formation energies of CoSb, Co₂P, Zr₂Co, HfCo₂, FeGe, FeSi and Cr₃Si lay about 0.1 to 0.2 eV per atom above measured ones, but those of Pt's alloys with Cr or Fe (CrPt₃, FePt, FePt₃ and Fe₃Pt) lay about as far below.", "r²SCAN can give a metal moments that are too large, or that the real one lacks, and can choose the wrong order."], "structure": {"cell": {"a": 5.159}, "sites": [["Ta", "6f", 0.2471, 0, 0.5], ["Cr", "1a", 0, 0, 0], ["Al", "1b", 0.5, 0.5, 0.5]], "relaxed_in": "r²SCAN", "before_relaxation": {"source": "a guess, made by putting other elements into a known structure and scaling its cell", "space_group": "Pm-3", "cell": {"a": 5.115}, "sites": [["Ta", "6f", 0.2427, 0, 0.5], ["Cr", "1a", 0, 0, 0], ["Al", "1b", 0.5, 0.5, 0.5]]}}, "values": {"formation_energy_eV_per_atom": -0.066, "energy_above_hull_meV_per_atom": 56, "cohesive_energy_eV_per_atom": 6.92, "band_gap_eV": 0.0, "states_at_fermi_level_per_eV_per_atom": 0.7, "unenhanced_sommerfeld_coefficient_mJ_per_K2_per_mol_of_atoms": 1.65, "density_g_per_cm3": 14.08, "volume_Å3_per_atom": 17.17, "magnetic_order": "ferromagnetic", "kind_of_order_is_decided_in_this_method": true, "net_moment_μB_per_formula_unit": 1.32, "formation_energy_with_spin_orbit_eV_per_atom": -0.066, "band_gap_with_spin_orbit_eV": 0.0, "states_at_fermi_level_with_spin_orbit_per_eV_per_atom": 0.74, "dimensions_of_bonding": 3, "is_polar": false, "nearest_neighbours_Å": {"Ta–Ta": 2.55, "Ta–Cr": 2.88, "Ta–Al": 2.89}, "neighbours": {"Ta": "10 Ta (1 at 2.55, 1 at 2.61 and 8 at 3.16 Å), 2 Cr at 2.88 Å and 2 Al at 2.89 Å", "Cr": "12 Ta at 2.88 Å [icosahedron]", "Al": "12 Ta at 2.89 Å [icosahedron]"}, "lowest_mixture_of_other_formulas": [{"formula": "Ta7Al", "space_group": "F4_132", "share_of_atoms": 0.8, "formation_energy_eV_per_atom": -0.124, "structure_is_from": "our own calculations"}, {"formula": "Cr", "share_of_atoms": 0.125}, {"formula": "Ta2Al", "space_group": "P4_2/mnm", "share_of_atoms": 0.075, "formation_energy_eV_per_atom": -0.302, "structure_is_from": "the Materials Project"}], "energy_above_that_mixture_meV_per_atom": 56}, "run_times": {"relaxation_and_ground_state": ["The learned potential PET-OMat, first guess at the structure, which DFT may not use (8 atoms): 9 s on 4 vCPUs (AMD EPYC).", "r²SCAN single point, 6 runs: from 6 s (8 atoms, 432 k-points, light settings) to 20 s (16 atoms, 6×6×6 k-mesh, spin-polarised, light settings) on 4 vCPUs (AMD EPYC), summing to 79 s.", "r²SCAN single point, 5 runs (spin-polarised): from 15 s (16 atoms, 216 k-points, light settings) to 83 s (32 atoms, 160 k-points) on 16 vCPUs (AMD EPYC), summing to 3.3 min.", "r²SCAN relaxation, 3 runs (spin-polarised, 5 steps): from 10 s (8 atoms, 250 k-points) to 72 s (32 atoms, 72 k-points) on 16 vCPUs (AMD EPYC), summing to 1.7 min.", "r²SCAN single point with band energies (8 atoms, 686 k-points, bands at 100 k-points, spin-polarised): 10 s on 16 vCPUs (AMD EPYC).", "r²SCAN single point with density of states (8 atoms, 128 k-points, 1,024-point k-mesh for the density of states, spin-polarised): 15 s on 4 vCPUs (AMD EPYC).", "r²SCAN+SOC single point with density of states (8 atoms, 128 k-points, 1,024-point k-mesh for the density of states): 28 s on 16 vCPUs (AMD EPYC).", "Together these used 97 vCPU-minutes."]}}